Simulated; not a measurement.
{"formula": "Ag2InGaO4", "space_group": "P-3m1", "property": "point defect", "of": {"defect": "Mg on In's site"}, "method": {"name": "HSE06 supercell at one k-point, with the atoms held where r²SCAN left them after a search in PBEsol, and corrected for its size", "program": "VASP 6.6.1, with our DFT code for the band gap and the permittivities, and pydefect 0.10.1 for the correction", "known_error": "Only two deep acceptors' levels were checked, which were 0.06 and 0.13 eV deeper than measured."}, "notes": ["Charges from +1 to −1 were calculated, in a supercell of 96 atoms whose images lie 10.8 Å apart. There, at one mean-value k-point, away from Γ, VASP relaxed eight defect structures with PBEsol, and then, with r²SCAN, the best at each charge that the defect held. A relaxation stops, often at its first step in the second functional, once it is predicted to gain under 4 meV more in the first or 8 meV in the second, and that gain is counted. One that runs out of steps may have up to 50 meV left. The size correction (after Kumagai and Oba) uses a static permittivity of 7.8 to 11.2 by axis.", "Only the nearest neighbours are listed, so longer bonds may be left out.", "The remaining notes are on the crystal's structure and ground state.", "r²SCAN puts Cu's and Ag's filled d levels too high, so such a compound's gap is typically 0.8 to 1.5 eV too narrow, and can close."], "caution": "Some of these results are doubtful; see the notes after them.", "values": {"host_band_gap_eV": 1.75, "stable_charges": [0, -1], "transition_levels": [{"charges": "0/-1", "above_valence_band_eV": null, "below_conduction_band_eV": null}]}, "structure": {"cell": {"a": 3.129, "c": 12.581}, "sites": [["Ag", "2d", "1/3", "2/3", 0.2575], ["In", "1a", 0, 0, 0], ["Ga", "1b", 0, 0, 0.5], ["O", "2d", "1/3", "2/3", 0.0915], ["O", "2d", "1/3", "2/3", 0.4242]], "relaxed_in": "r²SCAN", "starting_structure": "a calculated one from the Open Quantum Materials Database"}, "ground_state": {"method": "r²SCAN", "program": "our DFT code", "energy_above_hull_meV_per_atom": 49, "magnetic_order": "none"}, "notes_on_the_results": {"notes": ["VASP then ran HSE06 on two of the defect's structures and on the perfect cell, with the atoms held. Those are the states that were stable in r²SCAN or might become so, and the hybrid hasn't tested any other charge. The valence-band top is the perfect cell's highest level, moved by r²SCAN's step from its k-point to the true top, and the gap of 1.8 eV is HSE06's by our DFT code.", "A carrier is widely spread in the hybrid. In so small a cell its exchange with itself and the size correction then make its level too deep, so that isn't settled. In our tests such acceptors came out 0.15 to 0.35 eV deeper than measured.", "As the Fermi level rises through the gap, the defect's charge goes from 0 to −1. (0/−1) isn't settled, and came out 0.31 eV above the valence-band top and 1.44 eV below the conduction-band bottom. No positive state was found to be stable in the gap.", "Counting from the valence-band top, the study from r²SCAN's energies, in the same gap, has (0/−1) at 0.16 eV.", "At a charge of −1, it has 6 O at 2.07 Å, where In had 6 O at 2.14 Å. At a charge of 0, with one unpaired electron and 45% of the atoms' spin on four Ag and four O, it has 6 O at 2.07 Å, where In had 6 O at 2.14 Å.", "At a charge of 0 a carrier has a wide orbital, which in so small a cell gains up to 0.10 eV too much by exchange with itself, so it may be bound that much less."]}, "run_times": {"this_property": ["Our DFT code, r²SCAN single point (8 atoms, 144 k-points): 5 s on 4 vCPUs (Intel Xeon 6975P-C).", "Our DFT code, HSE06 single point with band energies (8 atoms, 225 k-points, bands at 2 k-points): 49 s on 16 vCPUs (AMD EPYC).", "Our DFT code, r²SCAN single point with band energies (8 atoms, 225 k-points, bands at 4 k-points): 5 s on 4 vCPUs (Intel Xeon).", "Our DFT code, r²SCAN DFPT Γ-point phonons, permittivity and Born charges with their ground state (8 atoms, 225 k-points, further k-points of its own for the field's response): 2.6 min on 4 vCPUs (Intel Xeon Platinum 8488C).", "pydefect, finite-size charge corrections, 8 runs: 2 to 3 s each on 4 vCPUs, summing to 20 s.", "Its runs, timed or not, include those on the perfect crystal, and the semilocal search for the defect's structures."]}}